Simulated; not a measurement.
{"material": "amorphous SiO₂/largely crystalline HfO₂ with an oxide layer of 75% Lu and 25% Ca", "family": "dipole layers between amorphous silica and largely crystalline hafnia", "design": {"dopant": "Ca", "codopant": "Lu", "share": 75}, "added_cations_1e14_per_cm2": {"Ca": 1.81, "Lu": 5.44}, "method": "Learned potentials made this structure. NEP89 quenched the two films, and PET-MAD relaxed them, and then, with every mass set to 25 u, melted the middle of the stack at 5000 K, held it at 3200 K for 4.5 ps, cooled it to 1400 K in 9 ps and then to 100 K, and relaxed it. r²SCAN at 500 eV (PAW, Γ point, dipole correction) then relaxed it for up to 12 steps, towards 0.12 eV/Å. Atoms tagged 0 stayed where the potentials put them, and those tagged 2 moved as one body. The undoped stacks' and crystalline oxides' values were calculated beforehand in the DFT code, with the same PAW files. A threshold shift is the vacuum step of a blank, which is the same stack with a layer of HfO₂, less this stack's.", "check_against_measurements": "This method missed its check: for six elements, differences between mean shifts were 0.32 V off, where 0.25 was allowed and predicting no change gives 0.44. That supports a large change's direction, and not its size. The other quantities are unchecked. No measured shift was compared for Ca. No measured shift was compared for Lu.", "limits": "There is no silicon channel, gate metal or fixed charge, and the layer was put at the interface by hand. The potentials have no explicit long-range electrostatics. PET-MAD's energies favour large dipoles more than r²SCAN's do, so it probably exaggerates differences between layers. The slab's free faces can set its gap. The melt's height is fixed by an assumed volume for each oxide, which the added thickness mostly repeats.", "note": "This is one small glass. Its step scatters from glass to glass by 0.6 to 1.2 V, depending on the layer, so only the mean of many is a prediction. A state's shares are as the DFT code divides it among the atoms, and another division would give other shares.", "zero_of_the_shifts": "The blank only adds HfO₂ to HfO₂, which should shift nothing, yet its vacuum step lies 0.26 ± 0.05 V from that of the stack with no layer, for an unknown cause. So the zero of these shifts is unsure by about that much, and those from the blank were mostly more negative than the measured ones.", "threshold_shift_of_all_cells_V": {"mean": -0.442, "standard_error": 0.078, "cells": 128, "mean_from_the_stack_with_no_layer": -0.178}, "r2SCAN": {"vacuum_step_hafnia_less_silica_eV": -1.27, "slab_gap_eV": 4.104, "highest_filled_state_shares": {"Si": 0.04, "O": 0.94, "Hf": 0.0, "Lu": 0.0, "Ca": 0.02}, "lowest_empty_state_shares": {"Si": 0.0, "O": 0.4, "Hf": 0.6, "Lu": 0.0, "Ca": 0.0}, "threshold_shift_V": -0.149, "largest_force_left_eV_per_angstrom": 0.1, "dopants": {"Ca": {"effective_coordination_number": 4.07, "oxygen_bond_angstrom": 2.308, "share_of_its_oxygens_on_Si": 0.62, "share_of_its_oxygens_on_Hf": 0.38}, "Lu": {"effective_coordination_number": 5.45, "oxygen_bond_angstrom": 2.23, "share_of_its_oxygens_on_Si": 0.52, "share_of_its_oxygens_on_Hf": 0.52}}, "Si_O_Si_bridges": 42, "oxygens_on_one_Si": 12, "O_O_bonds": 0}, "structure_from_the_learned_potentials": {"cell_angstrom": [10.5, 10.5, 29.0], "elements": "Si O O Si Si Si Si O O Si Si O Si O O O O O O Si O O Si O O O O Si O Si O Si O O O O O O Si O O O Si O Si O Si Si O Si O Si Si O O Si O O O O O O O Si O Si O O O O O O O O O Hf Hf Hf O O O Hf O Hf O Hf O Hf Hf Hf O O O Hf O O Hf Hf O O Hf Hf O O O Hf O O Hf O O Hf O O O O O Hf Hf O O Hf O O Hf O O Hf Hf O O O O O O O O O O O Hf O O O O O O Lu O O Ca Ca O O O O Lu Lu O O Lu Lu Lu", "tags": "0001100000110101011101100110010111110111010011111000110111100100101010101212122222122221221121121121212111221112112121221122122221112112112111221111111111111111111", "positions_angstrom": [[0.76, 0.581, 5.924], [4.452, 4.374, 8.089], [8.65, 3.185, 6.813], [5.213, 4.402, 11.653], [10.09, 4.706, 10.534], [4.683, 7.5, 6.623], [5.706, 1.906, 6.016], [0.191, 9.733, 6.63], [2.17, 0.05, 5.271], [8.631, 1.666, 6.224], [6.07, 7.047, 10.512], [4.485, 7.183, 10.298], [9.533, 9.768, 7.773], [2.175, 10.422, 14.152], [4.379, 6.017, 6.01], [0.846, 3.921, 11.063], [1.183, 1.844, 6.849], [1.607, 0.286, 10.864], [8.795, 4.456, 11.536], [8.174, 0.649, 12.644], [5.341, 3.475, 5.751], [5.772, 10.195, 9.358], [7.745, 3.653, 12.432], [3.704, 10.429, 7.526], [3.813, 7.754, 7.979], [4.246, 9.925, 11.396], [10.392, 6.343, 10.589], [9.352, 4.511, 7.416], [2.787, 3.875, 6.113], [3.43, 0.951, 13.902], [4.206, 8.718, 5.633], [0.067, 5.331, 15.335], [10.155, 9.889, 9.3], [7.268, 4.5, 13.759], [10.157, 6.734, 14.597], [6.813, 0.406, 11.749], [7.197, 1.58, 5.473], [6.488, 8.422, 11.256], [3.242, 4.316, 9.177], [6.135, 5.737, 11.428], [8.646, 0.603, 7.466], [3.97, 4.101, 10.616], [1.56, 3.396, 7.06], [2.054, 3.38, 8.605], [3.198, 7.225, 9.354], [3.485, 2.379, 14.723], [0.999, 7.34, 11.213], [3.173, 0.632, 11.048], [1.985, 8.013, 10.057], [7.62, 7.162, 7.772], [9.89, 1.242, 5.23], [4.726, 0.668, 8.556], [5.838, 9.885, 10.97], [4.653, 0.106, 14.572], [8.622, 8.436, 7.769], [0.119, 10.105, 10.848], [7.044, 6.833, 9.248], [3.787, 1.341, 9.711], [4.797, 6.648, 17.937], [9.582, 4.357, 9.012], [0.354, 4.46, 6.781], [0.265, 8.723, 11.754], [4.675, 0.869, 5.296], [4.265, 4.461, 6.465], [9.478, 0.387, 11.69], [3.661, 10.243, 5.901], [2.546, 5.767, 9.194], [8.454, 5.859, 7.188], [1.785, 6.788, 12.513], [5.608, 1.663, 7.633], [6.366, 3.256, 11.622], [6.298, 7.531, 6.885], [4.931, 5.083, 20.052], [6.55, 1.606, 23.767], [10.113, 8.626, 20.1], [5.112, 1.605, 22.242], [6.121, 1.572, 18.096], [10.367, 5.1, 22.237], [6.224, 10.354, 21.955], [8.995, 5.099, 23.706], [3.698, 6.86, 21.762], [10.362, 1.604, 22.239], [0.937, 8.898, 16.204], [5.11, 8.606, 22.247], [3.696, 10.358, 21.759], [7.697, 10.353, 23.339], [8.956, 3.345, 21.754], [3.688, 6.79, 19.665], [7.7, 6.852, 23.34], [7.701, 3.35, 23.337], [2.09, 9.928, 18.487], [10.078, 5.011, 20.077], [3.739, 8.61, 23.719], [0.935, 5.368, 18.617], [3.82, 4.996, 15.63], [8.95, 6.855, 21.755], [3.69, 10.473, 19.6], [8.538, 10.306, 19.527], [1.298, 8.605, 23.767], [1.911, 3.533, 18.248], [2.447, 6.855, 23.344], [8.727, 3.256, 19.578], [6.233, 3.353, 21.946], [7.519, 1.547, 19.74], [6.353, 7.816, 15.334], [3.44, 3.351, 19.657], [0.984, 3.352, 21.946], [6.556, 5.101, 23.767], [0.847, 1.54, 18.455], [1.971, 7.198, 18.672], [7.544, 8.557, 19.543], [2.449, 3.352, 23.341], [4.495, 4.485, 13.07], [10.002, 10.428, 18.137], [0.976, 6.854, 21.953], [2.433, 5.15, 19.999], [0.974, 10.356, 21.953], [8.677, 6.997, 19.724], [2.445, 10.356, 23.343], [8.991, 8.605, 23.71], [4.908, 1.618, 20.024], [4.662, 6.794, 15.941], [3.74, 1.605, 23.716], [3.705, 3.351, 21.758], [6.052, 4.894, 18.225], [6.225, 6.856, 21.956], [1.304, 5.102, 23.767], [10.361, 8.605, 22.239], [5.116, 5.102, 22.243], [0.859, 4.163, 14.507], [3.259, 8.032, 15.364], [9.88, 6.887, 18.114], [8.947, 10.355, 21.753], [7.59, 5.31, 19.446], [7.323, 3.297, 18.002], [6.551, 8.604, 23.77], [10.058, 1.645, 20.151], [7.347, 0.071, 17.601], [1.298, 1.608, 23.768], [4.459, 8.627, 20.082], [0.539, 8.625, 18.1], [6.338, 5.273, 16.209], [3.744, 5.104, 23.712], [8.99, 1.599, 23.712], [4.528, 0.213, 17.733], [8.046, 10.384, 14.05], [1.662, 1.454, 16.627], [2.814, 10.14, 16.316], [8.294, 2.243, 13.036], [1.112, 5.449, 16.593], [8.576, 2.657, 16.088], [2.199, 4.38, 12.654], [6.357, 1.942, 15.958], [9.119, 4.806, 15.858], [4.695, 3.359, 18.018], [3.341, 1.564, 12.369], [7.851, 6.216, 14.907], [6.529, 10.156, 15.491], [9.918, 2.981, 17.983], [2.374, 1.603, 19.824], [1.392, 8.262, 14.199], [5.348, 3.647, 14.893], [2.251, 3.512, 16.067]]}, "structure_after_r2SCAN": {"cell_angstrom": [10.5, 10.5, 29.0], "elements": "Si O O Si Si Si Si O O Si Si O Si O O O O O O Si O O Si O O O O Si O Si O Si O O O O O O Si O O O Si O Si O Si Si O Si O Si Si O O Si O O O O O O O Si O Si O O O O O O O O O Hf Hf Hf O O O Hf O Hf O Hf O Hf Hf Hf O O O Hf O O Hf Hf O O Hf Hf O O O Hf O O Hf O O Hf O O O O O Hf Hf O O Hf O O Hf O O Hf Hf O O O O O O O O O O O Hf O O O O O O Lu O O Ca Ca O O O O Lu Lu O O Lu Lu Lu", "tags": "0001100000110101011101100110010111110111010011111000110111100100101010101212122222122221221121121121212111221112112121221122122221112112112111221111111111111111111", "positions_angstrom": [[0.76, 0.581, 5.924], [4.452, 4.374, 8.089], [8.65, 3.185, 6.813], [5.231, 4.389, 11.587], [10.088, 4.749, 10.52], [4.683, 7.5, 6.623], [5.706, 1.906, 6.016], [0.191, 9.733, 6.63], [2.17, 0.05, 5.271], [8.631, 1.666, 6.224], [6.048, 7.067, 10.508], [4.459, 7.194, 10.302], [9.533, 9.768, 7.773], [2.041, 10.528, 14.017], [4.379, 6.017, 6.01], [0.878, 4.013, 11.029], [1.183, 1.844, 6.849], [1.584, 0.307, 10.81], [8.814, 4.488, 11.545], [8.141, 0.671, 12.605], [5.341, 3.475, 5.751], [5.755, 10.177, 9.345], [7.735, 3.663, 12.385], [3.704, 10.429, 7.526], [3.813, 7.754, 7.979], [4.212, 9.96, 11.374], [10.341, 6.397, 10.539], [9.352, 4.511, 7.416], [2.787, 3.875, 6.113], [3.325, 1.022, 13.802], [4.206, 8.718, 5.633], [-0.083, 5.437, 15.187], [10.137, 9.895, 9.292], [7.198, 4.466, 13.712], [10.006, 6.822, 14.42], [6.78, 0.443, 11.712], [7.197, 1.58, 5.473], [6.455, 8.44, 11.266], [3.23, 4.328, 9.161], [6.119, 5.758, 11.424], [8.646, 0.603, 7.466], [3.975, 4.114, 10.577], [1.56, 3.396, 7.06], [2.054, 3.38, 8.605], [3.184, 7.23, 9.342], [3.344, 2.419, 14.67], [0.972, 7.362, 11.164], [3.147, 0.666, 11.001], [1.963, 8.03, 10.017], [7.62, 7.162, 7.772], [9.89, 1.242, 5.23], [4.726, 0.668, 8.556], [5.805, 9.901, 10.962], [4.546, 0.156, 14.414], [8.622, 8.436, 7.769], [0.099, 10.136, 10.828], [7.028, 6.852, 9.248], [3.784, 1.37, 9.678], [4.534, 6.738, 17.755], [9.582, 4.357, 9.012], [0.354, 4.46, 6.781], [0.254, 8.751, 11.729], [4.675, 0.869, 5.296], [4.265, 4.461, 6.465], [9.454, 0.406, 11.667], [3.661, 10.243, 5.901], [2.532, 5.776, 9.164], [8.454, 5.859, 7.188], [1.753, 6.812, 12.462], [5.608, 1.663, 7.633], [6.406, 3.274, 11.499], [6.298, 7.531, 6.885], [4.659, 5.181, 19.874], [6.244, 1.726, 23.592], [9.827, 8.744, 19.924], [4.806, 1.725, 22.067], [5.884, 1.67, 17.936], [10.061, 5.22, 22.062], [5.918, 10.474, 21.78], [8.689, 5.219, 23.531], [3.392, 6.98, 21.587], [10.056, 1.724, 22.064], [0.711, 9.018, 16.043], [4.803, 8.726, 22.072], [3.39, 10.478, 21.584], [7.391, 10.473, 23.164], [8.65, 3.465, 21.579], [3.427, 6.914, 19.483], [7.394, 6.973, 23.165], [7.394, 3.47, 23.162], [1.812, 10.049, 18.348], [9.808, 5.129, 19.902], [3.432, 8.73, 23.544], [0.68, 5.5, 18.459], [3.628, 5.105, 15.418], [8.644, 6.975, 21.58], [3.42, 10.599, 19.437], [8.26, 10.398, 19.351], [0.992, 8.725, 23.592], [1.629, 3.643, 18.111], [2.141, 6.975, 23.169], [8.457, 3.377, 19.399], [5.927, 3.473, 21.771], [7.253, 1.655, 19.565], [6.175, 7.908, 15.191], [3.178, 3.469, 19.477], [0.677, 3.472, 21.772], [6.25, 5.221, 23.592], [0.578, 1.646, 18.308], [1.704, 7.341, 18.537], [7.264, 8.648, 19.388], [2.143, 3.472, 23.166], [4.496, 4.424, 12.99], [9.731, 10.54, 17.966], [0.67, 6.974, 21.778], [2.174, 5.274, 19.821], [0.668, 10.476, 21.778], [8.41, 7.107, 19.544], [2.139, 10.476, 23.168], [8.684, 8.725, 23.535], [4.638, 1.753, 19.852], [4.464, 6.896, 15.76], [3.434, 1.725, 23.541], [3.399, 3.471, 21.583], [5.79, 5.002, 18.067], [5.919, 6.976, 21.781], [0.997, 5.222, 23.592], [10.055, 8.725, 22.064], [4.81, 5.222, 22.068], [0.695, 4.245, 14.387], [3.069, 8.156, 15.26], [9.623, 7.004, 17.932], [8.64, 10.475, 21.578], [7.319, 5.429, 19.283], [7.056, 3.412, 17.839], [6.244, 8.724, 23.595], [9.783, 1.765, 19.983], [7.067, 0.109, 17.495], [0.992, 1.728, 23.593], [4.179, 8.747, 19.913], [0.272, 8.743, 17.924], [6.156, 5.387, 16.067], [3.438, 5.224, 23.537], [8.684, 1.72, 23.537], [4.254, 0.356, 17.583], [7.987, 10.4, 14.003], [1.393, 1.57, 16.477], [2.571, 10.267, 16.198], [8.282, 2.259, 13.004], [0.957, 5.592, 16.441], [8.409, 2.789, 15.892], [2.199, 4.436, 12.648], [6.215, 1.98, 15.819], [8.976, 4.938, 15.746], [4.421, 3.469, 17.792], [3.29, 1.648, 12.282], [7.684, 6.304, 14.765], [6.386, 10.199, 15.373], [9.652, 3.085, 17.816], [2.11, 1.724, 19.667], [1.234, 8.364, 14.067], [5.212, 3.699, 14.851], [2.079, 3.607, 15.968]]}, "run_times": ["melt and quench of 2 cells with the learned potential PET-MAD, 64 runs (163 atoms): 2,431 to 6,362 s each on 4 vCPUs (AMD EPYC, Intel Xeon).", "r²SCAN relaxation, 128 runs (163 atoms): 152 to 1,458 s each on 16 vCPUs (AMD EPYC, Intel Xeon).", "HSE06 single point, 4 runs (163 atoms): 861 to 1,273 s each on 16 vCPUs (AMD EPYC, Intel Xeon)."]}